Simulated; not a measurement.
{"formula": "Sc4Mo2In3C3", "space_group": "C2/c", "property": "plasma frequency and Fermi velocity", "method": {"name": "r²SCAN", "program": "The DFT code and BoltzTraP2 26.3.1", "known_error": "In our tests on 28 metals, its plasma frequencies missed the measured ones by 13% in the median and were mostly too high, most of all in the magnets Fe and FeSn, at 1.7 and 2.6 times the measured."}, "notes": ["BoltzTraP2 interpolated the bands from 418 irreducible k-points. The sums over the Fermi surface are at 300 K, without spin–orbit coupling. The plasma frequency is Drude's, unscreened. All electrons are taken to have one mean free path λ, which isn't calculated. Correlations that make electrons heavier are left out."], "values": {"plasma_frequency_eV": 2.78, "rms_fermi_velocity_1e5_m_per_s": 3.84, "resistivity_times_mean_free_path_1e-16_ohm_m2": 26.9, "lowest_plasma_frequency_eV": 1.22, "highest_plasma_frequency_eV": 3.3, "resistivity_times_mean_free_path_along_best_axis_1e-16_ohm_m2": 19.1, "resistivity_times_mean_free_path_along_worst_axis_1e-16_ohm_m2": 110}, "structure": {"cell": {"a": 9.756, "b": 5.674, "c": 14.82, "beta": 102.97}, "sites": [["Sc", "8f", 0.1123, 0.0732, 0.0859], ["Sc", "8f", 0.2163, 0.0892, 0.4139], ["Mo", "8f", 0.0644, 0.4124, 0.9304], ["In", "4e", 0, 0.8857, 0.25], ["In", "8f", 0.1518, 0.4305, 0.2479], ["C", "4c", 0.25, 0.25, 0], ["C", "8f", 0.0789, 0.2629, 0.4999]], "relaxed_in": "r²SCAN", "starting_structure": "a calculated one from the Open Quantum Materials Database"}, "ground_state": {"method": "r²SCAN", "program": "dft", "energy_above_hull_meV_per_atom": 0, "magnetic_order": "none"}, "notes_on_the_results": {"notes": ["The plasma frequency is 1.22 eV at 2° from the normal to the ab plane and 3.30 across that direction, with a root mean square of 2.78. On their own k-mesh, these sums have 0.33 states per eV and atom at the Fermi level.", "The resistivity times λ is 19.1 × 10⁻¹⁶ Ω m² at 2° from a, 19.9 along b and 110 at 2° from the normal to the ab plane, with a harmonic mean of 26.9."]}, "run_times": {"this_property": ["r²SCAN single point with band energies, 5 runs (24 atoms, 120 k-points): from 23 s (bands at 57 k-points) to 89 s (bands at 418 k-points) on 16 vCPUs (AMD EPYC), summing to 5.2 min.", "BoltzTraP2, band interpolation and Boltzmann transport, 3 runs (24 atoms, 7 bands): from 2 s (57 irreducible k-points) to 4 s (418 irreducible k-points) on 4 vCPUs (AMD EPYC), summing to 9 s.", "Together these used 84 vCPU-minutes."]}}